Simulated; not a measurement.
{"formula": "K2(OH)Br", "space_group": "P2_1/m", "property": "point defect", "of": {"defect": "K vacancy", "site": ["K", "2e", 0.205, 0.25, 0.3818]}, "method": {"name": "r²SCAN supercell at one k-point, searched from several starting structures in PBEsol, corrected for its size, and set against HSE06's band edges", "program": "VASP 6.6.1, with our DFT code for the band edges and the permittivity, and pydefect 0.10.1 for the correction", "known_error": "This sort of defect wasn't checked systematically, but donors' levels deeper than 0.1 eV were 0.4 eV from measured ones on average, and anion vacancies' 0.6 eV, and localised holes were up to 0.8 eV too deep; formation energies were 0.5 eV off for Schottky and Frenkel pairs, nearly all in halides, and a like calculation of neutral oxygen vacancies was 0.8 eV off."}, "notes": ["The remaining notes are on the crystal's structure and ground state.", "The gap in r²SCAN is typically 20 to 30% too narrow, by our tests."], "caution": "Some of these results are doubtful; see the notes after them.", "values": {"host_band_gap_eV": 5.17, "stable_charges": [0, -1], "further_charges_may_be_stable": true, "transition_levels": [{"charges": "0/-1", "above_valence_band_eV": 2.02, "below_conduction_band_eV": 3.15, "kind": "hole localised at the defect"}], "formation_energy_with_fermi_level_at_valence_band_top_eV": {"0": 1.53, "-1": 3.55}, "formation_energy_with_fermi_level_in_mid_gap_eV": 0.97, "growth_for_these_energies": {"favours_the_defect": "most", "chemical_potentials_from_elements_at_0_K_eV": {"K": -2.03}, "in_equilibrium_with": ["O₂ gas at 1000 K and 1 bar", "solid KOH from the Materials Project", "solid KOH·H₂O from the Materials Project"]}, "opposite_growth": {"chemical_potentials_from_elements_at_0_K_eV": {"K": 0.0}, "in_equilibrium_with": ["elemental K"], "adds_to_formation_energy_eV": 2.03}, "unpaired_electrons": {"0": 1, "-1": 0}, "capture_of_a_carrier": {"charge_before": 0, "captures": "electron", "zero_phonon_line_eV": 3.15, "relaxation_energy_eV": 1.18, "mean_phonon_energy_meV": 32, "huang_rhys_factor": 36.9, "classical_barrier_to_nonradiative_capture_eV": 0.82, "emission_peak_if_radiative_eV": 1.97, "emission_width_at_300_K_eV": 0.62}}, "structure": {"cell": {"a": 6.71, "b": 4.248, "c": 8.47, "beta": 108.15}, "sites": [["K", "2e", 0.205, 0.25, 0.3818], ["K", "2e", 0.2098, 0.25, 0.966], ["O", "2e", 0.8135, 0.25, 0.8281], ["H", "2e", 0.6622, 0.25, 0.7887], ["Br", "2e", 0.6784, 0.25, 0.3]], "relaxed_in": "r²SCAN", "starting_structure": "a calculated one from the Materials Project"}, "ground_state": {"method": "r²SCAN", "program": "our DFT code", "energy_above_hull_meV_per_atom": 3, "magnetic_order": "none"}, "notes_on_the_results": {"notes": ["Charges from +1 to −1 were calculated, in a supercell of 50 atoms whose images lie 10.0 Å apart. There, at one mean-value k-point, away from Γ, VASP relaxed seven defect structures with PBEsol, and then, with r²SCAN, the best at each charge that the defect held. A relaxation stops, often at its first step in the second functional, once it is predicted to gain under 4 meV more in the first or 8 meV in the second, and that gain is counted. One that runs out of steps may have up to 50 meV left. The size correction (after Kumagai and Oba) uses a static permittivity of 5.4 to 6.2 by axis. Of two sites it is on the one that is lowest at a charge of −1, by 0.14 eV in PBEsol. Its other charges were started only there, and on another site its levels may differ.", "Aligned by the mean electrostatic potential, HSE06's valence-band top lies 0.74 eV below r²SCAN's, and its conduction-band bottom 0.17 eV above r²SCAN's, whose gap is 4.26 eV with the supercell's settings. Unless it is said below, a deep level stays put while those edges move, so its depth changes by that edge's shift.", "At the level (0/−1) the hole is localised on a single O (one with 1 H and 4 K neighbours). Its energy is taken from the orbital that it empties, in the distorted cell with that orbital filled, since r²SCAN would spread it out, and moves with the valence-band top from r²SCAN to HSE06. It isn't known whether the defect can turn positive, since no starting structure put a second hole into the first one's distortion.", "At a charge of −1, its 2 nearest O (at first 2.75 Å away) move about 0.25 Å outwards, its 2 nearest H (at first 2.86 Å away) move about 0.1 Å inwards, and its 2 nearest Br (at first 3.33 Å away) move about 0.1 Å outwards. At a charge of 0 the defect has the localised hole. 90% of its orbital is on one O. The O's bond to H, of 0.97 Å, hardly changes, and its 4 bonds to K, of 2.56 to 2.71 Å, lengthen by between 0.19 and 0.50 Å. The O moves 0.38 Å relative to those neighbours.", "These energies put the crystal 3 meV per atom above its competing phases of other formulas, which is within the functional's error, so it is taken as level with them, which narrows the chemical potentials' range or fixes them.", "At a charge of 0 the defect can capture an electron from the conduction-band bottom, which frees 3.15 eV. The atoms then move, by 4.3 amu^½ Å in mass-weighted distance, and give 1.18 eV to phonons, so the emission peaks at 1.97 eV. Of that relaxation, 0.45 eV is the correction for the cell's size, mostly for the ions' polarisation beyond it. The motion and its forces are only those within the cell. By the forces that set off that motion, the phonons' mean energy is 32 meV, and so the Huang–Rhys factor is 37. That makes the band 0.46 eV wide at half its height in the cold, and 0.62 eV at 300 K. The two states' parabolas cross 0.82 eV up, which is the classical barrier to capture without light. Any error in HSE06's gap passes into these energies. Stiff modes rule the phonons' mean energy, so the Huang–Rhys factor is a lower bound. In our tests in GaN, this method's emission peaks were 0.15 to 0.9 eV too low.", "By this method a hole also traps itself in the perfect crystal, by 0.96 eV, so no more than the rest of its depth binds it to the defect.", "Br₂, H₂ and O₂ are taken as no richer than at 1000 K and 1 bar, and all else is at 0 K. With the Fermi level less than 1.62 eV below the conduction-band bottom its energy is below zero, so it would form until it had pushed the Fermi level back.", "HSE06 often makes so wide a gap too narrow, by a few tenths of an eV or, in the widest, by over 2 eV, so levels may lie further from one edge or both than is given, and one just inside the true gap may be missed. The edges' error also passes into the formation energies of charged states, and of those with a shallow or localised carrier."]}, "run_times": {"this_property": ["Our DFT code, r²SCAN single point (10 atoms, 36 k-points): 10 s on 4 vCPUs (Intel Xeon).", "Our DFT code, HSE06 single point with band energies (10 atoms, 30 k-points, bands at 3 k-points): 43 s on 16 vCPUs (Intel Xeon).", "Our DFT code, r²SCAN single point with band energies (10 atoms, 96 k-points, bands at 4 k-points): 13 s on 4 vCPUs (Intel Xeon).", "Our DFT code, r²SCAN DFPT Γ-point phonons, permittivity and Born charges with their ground state (10 atoms, 36 k-points, further k-points of its own for the field's response): 19 s on 16 vCPUs (AMD EPYC).", "pydefect, finite-size charge corrections, 13 runs: 2 to 4 s each on 4 vCPUs (AMD EPYC), summing to 28 s.", "Its runs, timed or not, include those on the perfect crystal, and any on an element, but not those behind its hull of competing phases."]}}